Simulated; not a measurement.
{"formula": "Na3NiMn3S8", "space_group": "R-3m", "property": "plasma frequency and Fermi velocity", "method": {"name": "r²SCAN", "program": "The DFT code and BoltzTraP2 26.3.1", "known_error": "In our tests on 28 metals, its plasma frequencies missed the measured ones by 13% in the median and were mostly too high, most of all in the magnets Fe and FeSn, at 1.7 and 2.6 times the measured."}, "notes": ["BoltzTraP2 interpolated the bands from 553 irreducible k-points. The sums over the Fermi surface are at 300 K, without spin–orbit coupling, averaged over magnetic domains. The plasma frequency is Drude's, unscreened. All electrons are taken to have one mean free path λ, which isn't calculated. Correlations that make electrons heavier are left out.", "These are the figures of the magnetic order that is given, and can change much with that order.", "The remaining notes are on the crystal's structure and ground state.", "Without a U, r²SCAN can turn an insulating sulfide or selenide with moments into a metal, as r²SCAN did GaV₄S₈ in our tests, though most such metals had no gap in HSE06 either.", "r²SCAN can give a metal moments that are too large, or that the real one lacks, and can choose the wrong order."], "caution": "The crystal's structure or ground state is in some doubt; see the notes after the results.", "structure": {"cell": {"a": 6.997, "c": 19.874}, "sites": [["Na", "9d", 0.5, 0, 0.5], ["Ni", "3a", 0, 0, 0], ["Mn", "9e", 0.5, 0, 0], ["S", "6c", 0, 0, 0.265], ["S", "18h", 0.1696, 0.8304, 0.6025]], "relaxed_in": "r²SCAN", "starting_structure": "a calculated one from the Alexandria database"}, "values": {"plasma_frequency_eV": 1.92, "rms_fermi_velocity_1e5_m_per_s": 2.64, "resistivity_times_mean_free_path_1e-16_ohm_m2": 39.3, "lowest_plasma_frequency_eV": 0.92, "highest_plasma_frequency_eV": 2.26, "resistivity_times_mean_free_path_along_best_axis_1e-16_ohm_m2": 29.4, "resistivity_times_mean_free_path_along_worst_axis_1e-16_ohm_m2": 118, "spin_polarisation_of_current_percent": 13}, "ground_state": {"method": "r²SCAN", "program": "dft", "energy_above_hull_meV_per_atom": 60, "magnetic_order": "ferrimagnetic", "kind_of_order_is_decided_in_this_method": false}, "notes_on_the_results": {"notes": ["The plasma frequency is 2.26 eV in the ab plane and 0.92 along c, with a root mean square of 1.92.", "The resistivity times λ is 29.4 × 10⁻¹⁶ Ω m² in the ab plane and 118 along c, with a harmonic mean of 39.3.", "The mean plasma frequency is 1.44 eV for the majority spin and 1.26 eV for the minority spin, which add in squares. In these sums the two spins have 0.21 and 0.17 states per eV and atom, with root-mean-square velocities of 2.66 and 2.62 × 10⁵ m/s. With one relaxation time, the current's spin polarisation is 13%, in favour of the majority spin.", "The remaining notes are on the crystal's structure and ground state.", "The magnetic order is undecided, since the lowest states are too close to rank with confidence.", "In its magnetic order, a distortion strains the crystal by up to 1.4% and shifts atoms by up to 0.06 Å, which is averaged out in the structure that is given."]}, "run_times": {"this_property": ["r²SCAN single point with band energies, 5 runs (15 atoms, 400 k-points, spin-polarised): from 45 s (bands at 86 k-points) to 1.9 min (bands at 320 k-points) on 16 vCPUs (Intel Xeon), summing to 6.8 min.", "BoltzTraP2, band interpolation and Boltzmann transport, 3 runs (15 atoms, 8 bands): from 3 s (86 irreducible k-points) to 4 s (553 irreducible k-points) on 4 vCPUs (AMD EPYC), summing to 10 s.", "Together these used 1.8 vCPU-hours."]}}